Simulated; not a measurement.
{"what": "Modifying a surface, as before an etch: OH replaced by Br, on amorphous HfO₂ with 6.7 OH per nm²", "coverage": "6 exchanges in the cell, which is 5.0 per nm²", "series": "The coverage changes, through 1, 2, 4, 6 and 8 in the cell.", "method": "Plane-wave PAW DFT in our DFT code, with a smooth cutoff centred on 570 eV, a Γ-centred 2×2 mesh, a dipole correction, and Gaussian smearing of 0.02 eV, extrapolated to zero. Slabs and gases were relaxed in r²SCAN+rVV10. RPBE, rev-vdW-DF2 and HSE06 are single points on the r²SCAN+rVV10 structures and lattice, and of those only rev-vdW-DF2 has dispersion. The cell keeps the untreated lattice, so a modified layer can be strained. Energies have no zero-point, thermal or spin–orbit terms, and none is a barrier. Each slab's energy had a search for lower electronic states, spin-polarised ones included (a lighter one in HSE06). Each gas is the lowest of a few shapes, in each functional's own lowest spin, which needn't be the measured ground state.", "starting_surface": "Hf₂₈H₁₄O₆₃, over 119.5 Å². The slab was cut from a glass that the learned potential PET-MAD-S 1.6 quenched from the melt, and that r²SCAN+rVV10 relaxed to zero stress. Its lower part is held, and carries three split water molecules. That potential placed the water, and annealed the slab, and r²SCAN+rVV10 then chose among several forms. This is one patch of 1.2 nm² of one glass, whose sites differ from each other and from other patches'.", "search": "Basin hopping with short anneals, on the learned potentials PET-MAD-XS and PET-MAD-S (1.6), which have no spin, tried 6,835 structures, with the added atoms on the surface, in its bonds and beneath it. From the lowest, 200 more were tried on another learned potential. The lowest structures with other added elements were also tried here, first on a learned potential. The surface's own atoms could move, but none was added or lost beyond the exchange, which fixes only the net composition. A structure didn't count if a molecule had come off (but for a hydride that hydrogen bonds hold), if two like added atoms had bonded, if one lay among the held atoms, or if it stood over 6 Å above the starting top. DFT calculated 16 of them and relaxed 11, with PET-MAD-S choosing the optimiser's steps. The lowest in this cell needn't be the real surface's form, nor one that it can reach.", "known_errors": "This surface's values haven't been checked against measurements. On elemental metals, r²SCAN+rVV10 overbound 14 measured adatoms by a mean 12% of their bonds (0.41 eV), and RPBE erred by 5%. Against nine measured enthalpies of reactions among main-group gases, the bare electronic energies were off by a mean 2% (0.16 eV) in r²SCAN+rVV10, 8% in RPBE, 5% in rev-vdW-DF2 and 2% in HSE06. Against four of tungsten's fluorides, which also lack spin–orbit coupling, r²SCAN+rVV10 overbound by a mean 7% (0.9 eV). Removal energies haven't been checked against measurements, and aren't etch rates. They can jump by several eV between coverages, with how well the hole heals. Of about 1,600 whose remaining atoms another calculation also reached, a fifth were over 10% lower with the rest in its lowest known form. RPBE's removal energies can be far below the others'. In one test each on Si, TiN and HfO₂, relaxing the slabs in RPBE at its own volume raised them by 1, 5 and 19% (up to 0.65 eV), which closed under a fifth of that difference. A second search, twice as hard and from another seed, ended over 0.05 eV a cell above or below the first in 3 of 78 plain overlayers, and in 33 of 76 rebuilt layers. Those 33 differed by a median 3% of the mean reaction energy (0.04 eV), and four by over 10%. On the same structures and one k-point, VASP differed from our DFT code by a mean 0.7% in both 173 reaction energies (0.01 eV) and 100 removal energies (0.03 eV). Lower structures can still have been missed. A rebuilt layer's shift of levels depends on the structure that its search ended in, which all the methods share. In 76 such layers a second search moved it by a mean 22% (0.24 eV) in r²SCAN+rVV10, and by up to 2 eV, with a change of sign. It moved 78 plain overlayers' shifts by a mean 4%, and seven of those by 0.05 to 0.5 eV.", "lowest_structure_in_r²SCAN+rVV10": "Back bonds broken in the cell, besides those of the atoms that were exchanged: 2. Added atoms that lie beneath a neighbour: 0. New bonds among the surface's own atoms: 1 Hf–O.", "reaction_energies_eV (negative is downhill)": [{"reaction": "OH(surface) + HBr(g) → Br(surface) + H₂O(g)", "mean_from_the_starting_surface": {"r²SCAN+rVV10": -0.28, "RPBE": -0.2, "rev-vdW-DF2": -0.23, "HSE06": -0.25}, "methods_on_its_sign": "they agree", "mean_from_4_to_6_in_the_cell": {"r²SCAN+rVV10": 0.12, "RPBE": 0.12, "rev-vdW-DF2": 0.12, "HSE06": 0.1}}, {"reaction": "OH(surface) + 1/2 Br₂(g) → Br(surface) + 1/2 O₂(g) + 1/2 H₂(g)", "mean_from_the_starting_surface": {"r²SCAN+rVV10": 1.69, "RPBE": 1.69, "rev-vdW-DF2": 1.75, "HSE06": 1.82}, "methods_on_its_sign": "they agree"}], "taking_off_an_atom": {"about": "The energy to take one atom of the surface into the gas, alone or with ligands from within 5 Å. PET-MAD-S ranked up to 12 unlike atoms that have enough within that reach, mostly with only their own and the nearest others, and DFT relaxed what the easiest of those left behind. That had no further search, so each value is an upper bound on its reaction's energy in this cell. A lone atom was taken from a modified site. Bonds and moves are net changes, since a like atom can drop into the hole. Only these products were tried.", "from_this_surface": [{"leaves_as": "HfBr₄(g)", "its_unpaired_electrons_in_r²SCAN+rVV10": 0, "energy_eV": {"r²SCAN+rVV10": 6.95, "RPBE": 3.87, "rev-vdW-DF2": 6.16, "HSE06": 5.63}, "methods_on_the_sign": "they agree", "bonds_cut": {"Hf–O": 5, "Hf–Br": 6}, "net_bonds_gained_by_the_rest": {"Hf–O": 2}, "its_ligands": "It had 2 of its 4 ligands, and took 2 from other atoms.", "atoms_tried": 2, "largest_move_of_the_rest_Å": 1.9}]}, "the_modified_layer": {"about": "All in r²SCAN+rVV10, as means over each group. For the surface's own atoms, two numbers are the values before and after the modification. Bonds are judged by distance. A back bond joins two of the starting surface's atoms, other than H and terminal groups, and counts as broken once it's 25% longer or another atom has gone into it. ICOHP (more negative for a stronger covalent bond, and not a bond energy) and the bond order ICOBI come from our DFT code's own, still provisional projection, and compare only between bonds of the same elements. Bader's charges are left out where their basins are in doubt. Löwdin's depend on the projection, and show only trends.", "added_atoms": [{"atoms": "4 Br, bonded to 2 Hf", "height_over_those_Å": 1.88, "Bader_charge_e": -0.65, "Löwdin_charge_e": -0.29, "Br–Hf": {"length_Å": 2.824, "range_Å": [2.59, 3.13], "ICOHP_eV": -2.78, "ICOBI": 0.48}}, {"atoms": "1 Br, bonded to 1 Hf", "height_over_those_Å": 2.43, "Bader_charge_e": -0.6, "Löwdin_charge_e": -0.27, "Br–Hf": {"length_Å": 2.502, "ICOHP_eV": -5.36, "ICOBI": 1.04}}, {"atoms": "1 Br, bonded to 3 Hf", "height_over_those_Å": 1.52, "Bader_charge_e": -0.64, "Löwdin_charge_e": -0.2, "Br–Hf": {"length_Å": 2.868, "range_Å": [2.77, 2.94], "ICOHP_eV": -2.3, "ICOBI": 0.37}}], "lowest_and_highest_added_atom_over_the_starting_top_Å": [-2.13, 0.77], "mean_distance_to_the_nearest_like_added_atom_Å": {"Br": 3.57}, "the_surface's_atoms": [{"atoms": "4 Hf, bonded to 1 Br of the added atoms", "rise_Å": 0.04, "Bader_charge_e": [2.7, 2.65], "change_of_Löwdin_charge_e": -0.09, "back_bonds_an_atom": {"before": 6.2, "kept": 5.5, "lost_in_the_exchange": 0.8}, "kept_back_bonds": {"to": "O", "length_Å": [2.117, 2.121], "ICOHP_eV": [-4.76, -4.68], "ICOBI": [0.586, 0.576]}}, {"atoms": "1 Hf, bonded to 2 Br of the added atoms", "rise_Å": -0.05, "Bader_charge_e": [2.7, 2.63], "change_of_Löwdin_charge_e": -0.11, "back_bonds_an_atom": {"before": 7.0, "kept": 5.0, "broken": 1.0, "lost_in_the_exchange": 1.0}, "kept_back_bonds": {"to": "O", "length_Å": [2.123, 2.076], "ICOHP_eV": [-4.61, -5.02], "ICOBI": [0.562, 0.611]}}, {"atoms": "2 Hf, bonded to 3 Br of the added atoms", "rise_Å": 0.22, "Bader_charge_e": [2.74, 2.59], "change_of_Löwdin_charge_e": -0.21, "back_bonds_an_atom": {"before": 6.0, "kept": 3.5, "broken": 0.5, "lost_in_the_exchange": 2.0}, "kept_back_bonds": {"to": "O", "length_Å": [2.071, 2.052], "ICOHP_eV": [-5.31, -5.47], "ICOBI": [0.647, 0.701]}}], "broken_back_bonds_in_the_cell": 2}, "levels_eV": {"about": "The edges are the highest filled and lowest empty levels on the mesh, from the vacuum over the top face. The whole slab's are often states of its untreated back. They are a thin slab's, which may be surface states, and aren't the bulk's ionisation energy or electron affinity.", "edges": {"r²SCAN+rVV10": {"before": {"whole_slab": [-5.67, -1.39]}, "after": {"whole_slab": [-7.38, -3.41]}}, "HSE06": {"before": {"whole_slab": [-6.37, -1.06]}, "after": {"whole_slab": [-7.89, -3.01]}}}, "rise_of_the_vacuum_level_over_the_held_atoms'_potential": {"r²SCAN+rVV10": 1.98, "RPBE": 1.91, "rev-vdW-DF2": 1.86, "HSE06": 1.99}}, "other_structures": {"others_that_r²SCAN+rVV10_relaxed_to_within_0.01_to_0.2_eV_a_cell": 3, "some_with_other_sites_or_bonds (which needn't be the next lowest)": [{"r²SCAN+rVV10_energy_above_this_one_eV_a_cell": 0.2, "added_atoms": "2 Br bonded to 1 Hf; 2 Br bonded to 2 Hf; 2 Br bonded to 3 Hf. Broken bonds of the surface's own: 1. New ones: 1."}, {"r²SCAN+rVV10_energy_above_this_one_eV_a_cell": 0.39, "added_atoms": "4 Br bonded to 2 Hf; 2 Br bonded to 1 Hf. Broken bonds of the surface's own: 0."}]}, "structure": {"about": "Relaxed in r²SCAN+rVV10, in Cartesian Å, and without its 64 deepest atoms.", "cell": [[11.045, 0.0, 0.0], [-0.301, 10.819, 0.0], [0.0, 0.0, 32.0]], "added": ["Br 5.38 5.41 15.77", "Br 2.66 6.95 14.02", "Br 2.87 3.21 13.67", "Br 6.87 0.17 13.54", "Br 3.09 10.59 13.31", "Br 10.26 3.24 12.87"], "others": ["Hf 4.78 5.35 13.34", "O 5.69 3.54 12.93", "H 6.65 3.56 12.83", "O 6.26 6.34 12.64", "Hf 4.80 1.76 11.99", "O 0.96 8.70 11.83", "O 9.56 6.81 11.66", "O 1.16 5.10 11.59", "O 3.78 5.81 11.47", "Hf 1.94 6.98 11.42", "O 9.60 10.52 11.31", "Hf 7.57 6.62 11.23", "Hf 7.93 0.23 11.17", "Hf 1.80 3.21 11.11", "O 1.56 1.17 11.04", "O 6.52 1.90 11.03", "O 7.93 8.69 10.89", "H 4.41 6.05 10.77", "O 3.79 2.94 10.76", "Hf 10.16 8.59 10.74", "O 8.29 4.76 10.73", "Hf 2.24 10.14 10.72", "Hf 10.34 5.09 10.70", "O 4.40 0.31 10.60", "O 3.05 8.18 10.25", "O 8.83 1.75 10.19", "O -0.01 3.12 10.03", "Hf 10.75 1.06 9.95", "O 0.42 6.94 9.94"]}, "run_times": ["r²SCAN+rVV10 relaxation of the starting surface in our DFT code, with other functionals' single points (105 atoms): 673 s on 16 vCPUs (AMD EPYC).", "r²SCAN+rVV10 relaxations of a gas in our DFT code, with other functionals' single points, 6 runs (2 to 5 atoms): 29 to 800 s each on 8 vCPUs (AMD EPYC).", "relaxations with the treatment undone, on the learned potential PET-MAD-S (1.6): 404 s on 16 vCPUs (AMD EPYC).", "HSE06 single points in our DFT code, from r²SCAN+rVV10's states, 2 runs (99 to 105 atoms): 58 to 88 s each on one H200.", "basin hopping on the learned potentials PET-MAD-XS and PET-MAD-S (1.6), 2 runs (99 atoms): 1,234 to 2,045 s each on 16 vCPUs (AMD EPYC, Intel Xeon).", "random changes to structures, with no calculation: 8 s on 4 vCPUs (AMD EPYC).", "relaxations with a learned potential, and not DFT, 2 runs (99 atoms): 2 to 21 s each on one shared H100.", "r²SCAN+rVV10 relaxations of a coverage's candidates in our DFT code, with other functionals' single points (99 atoms): 2,944 s on 16 vCPUs (AMD EPYC).", "r²SCAN+rVV10 relaxations of the surfaces that products leave behind, in our DFT code, with other functionals' single points (94 atoms): 857 s on 16 vCPUs (AMD EPYC)."]}